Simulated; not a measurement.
{"formula": "ZrC", "space_group": "Fm-3m", "property": "relaxed structure and ground state", "method": {"name": "rVV10", "program": "VASP 6.6.1", "in_general": "The crystal is relaxed with density functional theory in VASP, a plane-wave PAW code, using rVV10, a nonlocal van der Waals functional, with spin. DFT starts from a learned potential's guess (PET-MAD or PET-OMat) where that lies near the starting structure, and from the starting structure too where the guess goes far. A few collinear magnetic orders are tried wherever a moment survives, and the relaxation keeps the starting symmetry unless such an order lowers it. All this is at 0 K, for perfectly ordered crystals, without zero-point energy, spin–orbit coupling or a Hubbard U. VASP gives the energies, forces and stresses, and our own optimiser moves the atoms and the cell, with the stress corrected for the finite cutoff."}, "structure": {"cell": {"a": 4.74}, "sites": [["Zr", "4a", 0, 0, 0], ["C", "4b", 0.5, 0.5, 0.5]], "relaxed_in": "rVV10", "starting_structure": "a measured one from the Crystallography Open Database", "before_relaxation": {"space_group": "Fm-3m", "cell": {"a": 4.7}, "sites": [["Zr", "4a", 0, 0, 0], ["C", "4b", 0.5, 0.5, 0.5]]}}, "values": {"volume_Å3_per_atom": 13.32, "density_g_per_cm3": 6.44, "formation_energy_eV_per_atom": -0.818, "band_gap_eV": 0.0, "magnetic_order": "none"}, "measured": ["Measured at 298 K: a = 4.700 Å (Journal of Solid State Chemistry, 2012; COD 1562921). The relaxed volume is 2.6% larger."], "notes_on_the_results": {"notes": ["Relaxed ZrC: space group Fm-3m, 2 atoms in the primitive cell, 13.32 Å³ per atom, 6.44 g/cm³", "Neighbours: Zr has 6 C at 2.37 Å and 12 Zr at 3.35 Å [ZrC₆ octahedron]. C has 6 Zr at 2.37 Å.", "Formation energy: −0.818 eV per atom, from hcp Zr (space group P6_3/mmc) and graphite (space group P6_3/mmc).", "Magnetism: no moments. No lower state came from starting with parallel spins.", "Band gap (rVV10): none, so it is a metal. Its electrons could fill whole bands, but these overlap the next by at least 1.26 eV. The density of states at the Fermi level, averaged over about 0.1 eV, is 0.15 per eV per atom."]}, "run_times": {"this_calculation": ["VASP, rVV10 single point, 3 runs (2 atoms, light settings): from 15 s (11×11×11 k-mesh) to 19 s (6×6×6 k-mesh, spin-polarised) on 16 vCPUs (AMD EPYC), summing to 50 s.", "The learned potential PET-OMat, finite-difference Hessian to precondition DFT's relaxation, 2 runs (2 atoms): 6 to 11 s each on 4 vCPUs.", "VASP, rVV10 relaxation, 2 runs (2 atoms, 3 steps): 34 s (12×12×12 k-mesh) and 37 s (16×16×16 k-mesh) on 16 vCPUs (AMD EPYC).", "VASP, rVV10 single point with band energies (2 atoms, 12×12×12 k-mesh, bands at 145 k-points): 32 s on 16 vCPUs (AMD EPYC).", "Together these used 42 vCPU-minutes."]}}